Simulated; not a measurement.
{"formula": "EuS", "space_group": "Fm-3m", "property": "the optical frequencies, with the atoms that move in each", "method": {"name": "lattice dynamics at Γ, starting from the crystal as relaxed in BLYP", "program": "our DFT code", "run_in": "BLYP", "as_run": ["Our DFT code calculated the vibrations at Γ by perturbation theory in BLYP, for the relaxed crystal, in its magnetic order."], "in_general": "The harmonic frequencies at the zone centre of the primitive cell are calculated in the ground state's own method and magnetic order, for a metal or an insulator. They leave out the longitudinal shift, anharmonicity and the rest of the zone, so they can't show that a crystal is stable. Against 15 or more crystals' measurements, r²SCAN's and HSE06's highest frequency was typically 2 or 3% off, more if soft. Our DFT code gives the force constants, or VASP the forces on displaced atoms, from which our own scripts take them. The scripts impose the crystal's symmetry and the acoustic sum rule, and find the modes.", "caveats": ["The ground state's runs didn't search the filling of the open d or f shell, so a state of lower energy, perhaps with a gap, may have been missed."]}, "notes": ["Our DFT code calculated the vibrations at Γ by perturbation theory in BLYP, for the relaxed crystal, in its magnetic order."], "structure": {"cell": {"a": 5.989}, "sites": [["Eu", "4a", 0, 0, 0], ["S", "4b", 0.5, 0.5, 0.5]], "relaxed_in": "BLYP", "starting_structure": "a measured one from the Crystallography Open Database"}, "values": {"lowest_optical_vibration_at_Γ_in_cm⁻¹": 170, "highest_vibration_at_Γ_without_the_longitudinal_shift_in_cm⁻¹": 170}, "notes_on_the_results": {"notes": ["Optical vibrations at Γ in cm⁻¹: 170 (×3). Its kinetic energy is 83% S and 17% Eu.", "Each element's frequency in cm⁻¹, if one of its atoms moved in every primitive cell, all in step, with the other atoms held, as a root mean square over sites and directions: Eu 71 and S 155. The root mean square of all the frequencies at Γ, with the three acoustic ones as zero, is 120 cm⁻¹."]}, "run_times": {"this_calculation": ["Our DFT code, BLYP DFPT Γ-point phonons with their ground state (2 atoms, 16×16×16 k-mesh, spin-polarised): 20 s on 16 vCPUs (Intel Xeon)."]}}